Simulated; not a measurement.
{"material": "amorphous Ba₂P₂O₇ on 4H-SiC", "family": "amorphous insulators on GaN and silicon carbide", "design": {"channel": "4H-SiC", "host": "P", "guest": "Ba", "share": 0.5, "nitrogen": 0}, "what": "one periodic stack of amorphous Ba₂P₂O₇ and 4H-SiC(0001), with two interfaces", "formula": "Ba18C120H24O75P18Si120", "method": "Quenched from the melt with the learned potential PET-MAD, and partly relaxed in r²SCAN with the channel's inner planes held. The barriers use this stack's line-up, HSE06 edges for the channel, and dielectric-dependent PBE0 edges for the vibrating glass. The channel is two mirrored halves, whose backs are capped with hydrogen and face each other across a gap.", "check_against_measurements": {"summary": "Barriers for holes were compared with 18 photoemission values from three groups, mostly of simple oxides on GaN. A change of insulator within one group's values was 0.63 eV off, against 1.03 eV for predicting no change, but among the metal oxides alone it was hardly better than predicting no change. Barriers for electrons failed the same check (1.6 eV off, no better than no change), and oxynitrides, the interface's own dipole and the other properties are unchecked.", "properties": {"barrier for holes": {"bar": "missed, with an error in a change of 0.63 eV, where 0.5 was allowed and predicting no change gives 1.03", "least_change_taken_as_resolved": "0.65 eV"}}, "failed": {"barrier for electrons": "an error in a change of 1.63 eV, against a bar of 0.50 and 1.60 for predicting no change"}}, "known_limit": "Against 12 measured cases on GaN and SiC, ten of this method's conduction edges were within about 0.8 eV, as often high as low. MgO's was about 3 eV too low, and that of an oxide of Al and Ti 1.5 eV too high. So a change in the barrier for electrons between insulators was no better than predicting none.", "caveats": ["By our own rule, a cell is partly crystallised if its cations' strongest Bragg peak is over half a perfect crystal's. Glassy ones have 0.15 to 0.4 of it, and some lie between.", "The hybrid's gaps of these glasses can miss those of real films by about 2 eV either way. Silica's is 9.9 eV against a measured 8.9 (Afanas'ev and Stesmans, 2000), and MgO's barriers on GaN are 2.3 eV for holes and 0.1 for electrons, against a measured 1.2 and 2.8 (Supardan and colleagues, 2019)."], "quench_ps": 14.1, "partly_crystallised": false, "strongest_bragg_peak_of_the_cations": 0.342, "barriers_ev": {"electrons": 4.297, "holes": 0.389}, "r2scan_gap_at_one_k_point_ev": 0.018, "largest_force_left_ev_angstrom": 0.109, "structure_from_learned_potential": {"lattice_angstrom": [[9.228, 5.328, 0.0], [-9.228, 5.328, 0.0], [0.0, 0.0, 49.441]], "sites_fractional": [["Si", 0.9999, 0.5048, 0.559], ["Si", 0.1695, 0.847, 0.5555], ["Si", 0.9934, 0.9977, 0.5528], ["Si", 0.171, 0.3379, 0.5537], ["Si", 0.3342, 0.6653, 0.553], ["Si", 0.3352, 0.1683, 0.554], ["Si", 0.5001, 0.5017, 0.5517], ["Si", 0.6674, 0.8344, 0.5522], ["Si", 0.5056, 0.0047, 0.552], ["Si", 0.6674, 0.3298, 0.5542], ["Si", 0.8328, 0.6708, 0.5534], ["Si", 0.8329, 0.1692, 0.5524], ["C", 0.1668, 0.6722, 0.5452], ["C", 0.3372, 0.0038, 0.5416], ["C", 0.165, 0.1664, 0.5431], ["C", 0.3335, 0.5008, 0.5398], ["C", 0.4997, 0.8335, 0.542], ["C", 0.502, 0.3344, 0.5424], ["C", 0.6666, 0.6678, 0.5407], ["C", 0.8316, 0.0024, 0.5405], ["C", 0.6689, 0.1696, 0.5396], ["C", 0.8336, 0.5016, 0.5441], ["C", 0.0003, 0.8349, 0.5412], ["C", 0.0028, 0.339, 0.5438], ["Si", 0.1658, 0.6673, 0.5042], ["Si", 0.3337, 0.0005, 0.503], ["Si", 0.1662, 0.1666, 0.5034], ["Si", 0.333, 0.5, 0.5022], ["Si", 0.4998, 0.8331, 0.5028], ["Si", 0.5005, 0.3331, 0.5031], ["Si", 0.6667, 0.6668, 0.5024], ["Si", 0.8329, 0.0004, 0.5024], ["Si", 0.6669, 0.1674, 0.5021], ["Si", 0.8338, 0.5001, 0.5039], ["Si", 0.0003, 0.8334, 0.5029], ["Si", 0.0007, 0.3352, 0.5038], ["C", 0.1667, 0.5, 0.4907], ["C", 0.3333, 0.8333, 0.4907], ["C", 0.1667, 1.0, 0.4907], ["C", 0.3333, 0.3333, 0.4907], ["C", 0.5, 0.6667, 0.4907], ["C", 0.5, 0.1667, 0.4907], ["C", 0.6667, 0.5, 0.4907], ["C", 0.8333, 0.8333, 0.4907], ["C", 0.6667, 1.0, 0.4907], ["C", 0.8333, 0.3333, 0.4907], ["C", 0.0, 0.6667, 0.4907], ["C", 0.0, 0.1667, 0.4907], ["Si", 0.1667, 0.5, 0.4524], ["Si", 0.3333, 0.8333, 0.4524], ["Si", 0.1667, 1.0, 0.4524], ["Si", 0.3333, 0.3333, 0.4524], ["Si", 0.5, 0.6667, 0.4524], ["Si", 0.5, 0.1667, 0.4524], ["Si", 0.6667, 0.5, 0.4524], ["Si", 0.8333, 0.8333, 0.4524], ["Si", 0.6667, 1.0, 0.4524], ["Si", 0.8333, 0.3333, 0.4524], ["Si", 0.0, 0.6667, 0.4524], ["Si", 0.0, 0.1667, 0.4524], ["C", 0.1667, 0.6667, 0.4397], ["C", 0.3333, 0.0, 0.4397], ["C", 0.1667, 0.1667, 0.4397], ["C", 0.3333, 0.5, 0.4397], ["C", 0.5, 0.8333, 0.4397], ["C", 0.5, 0.3333, 0.4397], ["C", 0.6667, 0.6667, 0.4397], ["C", 0.8333, 0.0, 0.4397], ["C", 0.6667, 0.1667, 0.4397], ["C", 0.8333, 0.5, 0.4397], ["C", 0.0, 0.8333, 0.4397], ["C", 0.0, 0.3333, 0.4397], ["Si", 0.1667, 0.6667, 0.4015], ["Si", 0.3333, 0.0, 0.4015], ["Si", 0.1667, 0.1667, 0.4015], ["Si", 0.3333, 0.5, 0.4015], ["Si", 0.5, 0.8333, 0.4015], ["Si", 0.5, 0.3333, 0.4015], ["Si", 0.6667, 0.6667, 0.4015], ["Si", 0.8333, 0.0, 0.4015], ["Si", 0.6667, 0.1667, 0.4015], ["Si", 0.8333, 0.5, 0.4015], ["Si", 0.0, 0.8333, 0.4015], ["Si", 0.0, 0.3333, 0.4015], ["C", 1.0, 0.5, 0.3889], ["C", 0.1667, 0.8333, 0.3889], ["C", 0.0, 0.0, 0.3889], ["C", 0.1667, 0.3333, 0.3889], ["C", 0.3333, 0.6667, 0.3889], ["C", 0.3333, 0.1667, 0.3889], ["C", 0.5, 0.5, 0.3889], ["C", 0.6667, 0.8333, 0.3889], ["C", 0.5, 1.0, 0.3889], ["C", 0.6667, 0.3333, 0.3889], ["C", 0.8333, 0.6667, 0.3889], ["C", 0.8333, 0.1667, 0.3889], ["Si", 1.0, 0.5, 0.3506], ["Si", 0.1667, 0.8333, 0.3506], ["Si", 0.0, 0.0, 0.3506], ["Si", 0.1667, 0.3333, 0.3506], ["Si", 0.3333, 0.6667, 0.3506], ["Si", 0.3333, 0.1667, 0.3506], ["Si", 0.5, 0.5, 0.3506], ["Si", 0.6667, 0.8333, 0.3506], ["Si", 0.5, 1.0, 0.3506], ["Si", 0.6667, 0.3333, 0.3506], ["Si", 0.8333, 0.6667, 0.3506], ["Si", 0.8333, 0.1667, 0.3506], ["C", 0.1667, 0.6667, 0.3378], ["C", 0.3333, 0.0, 0.3378], ["C", 0.1667, 0.1667, 0.3378], ["C", 0.3333, 0.5, 0.3378], ["C", 0.5, 0.8333, 0.3378], ["C", 0.5, 0.3333, 0.3378], ["C", 0.6667, 0.6667, 0.3378], ["C", 0.8333, 0.0, 0.3378], ["C", 0.6667, 0.1667, 0.3378], ["C", 0.8333, 0.5, 0.3378], ["C", 0.0, 0.8333, 0.3378], ["C", 0.0, 0.3333, 0.3378], ["H", 0.1667, 0.6667, 0.3162], ["H", 0.3333, 0.0, 0.3162], ["H", 0.1667, 0.1667, 0.3162], ["H", 0.3333, 0.5, 0.3162], ["H", 0.5, 0.8333, 0.3162], ["H", 0.5, 0.3333, 0.3162], ["H", 0.6667, 0.6667, 0.3162], ["H", 0.8333, 0.0, 0.3162], ["H", 0.6667, 0.1667, 0.3162], ["H", 0.8333, 0.5, 0.3162], ["H", 0.0, 0.8333, 0.3162], ["H", 0.0, 0.3333, 0.3162], ["Si", 0.0029, 0.5031, 0.001], ["Si", 0.1669, 0.8303, 0.0017], ["Si", 0.0006, 0.0022, 0.0019], ["Si", 0.1666, 0.3301, 0.001], ["Si", 0.3285, 0.6661, 0.0022], ["Si", 0.3281, 0.166, 0.001], ["Si", 0.5037, 0.5069, 0.999], ["Si", 0.6634, 0.8288, 1.0], ["Si", 0.5015, 0.0023, 0.0018], ["Si", 0.666, 0.3304, 0.0009], ["Si", 0.8357, 0.6681, 0.9994], ["Si", 0.8276, 0.1656, 0.0006], ["C", 0.1648, 0.666, 0.0149], ["C", 0.3329, 0.0007, 0.012], ["C", 0.1659, 0.1669, 0.0144], ["C", 0.3334, 0.4997, 0.0117], ["C", 0.4987, 0.8329, 0.0123], ["C", 0.4988, 0.335, 0.0105], ["C", 0.6692, 0.6672, 0.0126], ["C", 0.8302, 0.9988, 0.0114], ["C", 0.6658, 0.1668, 0.0144], ["C", 0.8331, 0.4994, 0.0115], ["C", 0.0011, 0.8344, 0.0122], ["C", 0.999, 0.3323, 0.0112], ["Si", 0.1661, 0.6665, 0.0523], ["Si", 0.3332, 0.0002, 0.0513], ["Si", 0.1667, 0.1668, 0.0521], ["Si", 0.3335, 0.4998, 0.0511], ["Si", 0.5, 0.8334, 0.0513], ["Si", 0.4998, 0.334, 0.0507], ["Si", 0.6672, 0.6667, 0.0511], ["Si", 0.8324, 0.9996, 0.051], ["Si", 0.6667, 0.1668, 0.052], ["Si", 0.8333, 0.5001, 0.0509], ["Si", 1.0, 0.8333, 0.0512], ["Si", 0.9997, 0.3331, 0.051], ["C", 0.1667, 0.5, 0.0635], ["C", 0.3333, 0.8333, 0.0635], ["C", 0.1667, 1.0, 0.0635], ["C", 0.3333, 0.3333, 0.0635], ["C", 0.5, 0.6667, 0.0635], ["C", 0.5, 0.1667, 0.0635], ["C", 0.6667, 0.5, 0.0635], ["C", 0.8333, 0.8333, 0.0635], ["C", 0.6667, 1.0, 0.0635], ["C", 0.8333, 0.3333, 0.0635], ["C", 0.0, 0.6667, 0.0635], ["C", 0.0, 0.1667, 0.0635], ["Si", 0.1667, 0.5, 0.1019], ["Si", 0.3333, 0.8333, 0.1019], ["Si", 0.1667, 1.0, 0.1019], ["Si", 0.3333, 0.3333, 0.1019], ["Si", 0.5, 0.6667, 0.1019], ["Si", 0.5, 0.1667, 0.1019], ["Si", 0.6667, 0.5, 0.1019], ["Si", 0.8333, 0.8333, 0.1019], ["Si", 0.6667, 1.0, 0.1019], ["Si", 0.8333, 0.3333, 0.1019], ["Si", 0.0, 0.6667, 0.1019], ["Si", 0.0, 0.1667, 0.1019], ["C", 0.1667, 0.6667, 0.1146], ["C", 0.3333, 0.0, 0.1146], ["C", 0.1667, 0.1667, 0.1146], ["C", 0.3333, 0.5, 0.1146], ["C", 0.5, 0.8333, 0.1146], ["C", 0.5, 0.3333, 0.1146], ["C", 0.6667, 0.6667, 0.1146], ["C", 0.8333, 0.0, 0.1146], ["C", 0.6667, 0.1667, 0.1146], ["C", 0.8333, 0.5, 0.1146], ["C", 0.0, 0.8333, 0.1146], ["C", 0.0, 0.3333, 0.1146], ["Si", 0.1667, 0.6667, 0.1528], ["Si", 0.3333, 0.0, 0.1528], ["Si", 0.1667, 0.1667, 0.1528], ["Si", 0.3333, 0.5, 0.1528], ["Si", 0.5, 0.8333, 0.1528], ["Si", 0.5, 0.3333, 0.1528], ["Si", 0.6667, 0.6667, 0.1528], ["Si", 0.8333, 0.0, 0.1528], ["Si", 0.6667, 0.1667, 0.1528], ["Si", 0.8333, 0.5, 0.1528], ["Si", 0.0, 0.8333, 0.1528], ["Si", 0.0, 0.3333, 0.1528], ["C", 1.0, 0.5, 0.1654], ["C", 0.1667, 0.8333, 0.1654], ["C", 0.0, 0.0, 0.1654], ["C", 0.1667, 0.3333, 0.1654], ["C", 0.3333, 0.6667, 0.1654], ["C", 0.3333, 0.1667, 0.1654], ["C", 0.5, 0.5, 0.1654], ["C", 0.6667, 0.8333, 0.1654], ["C", 0.5, 1.0, 0.1654], ["C", 0.6667, 0.3333, 0.1654], ["C", 0.8333, 0.6667, 0.1654], ["C", 0.8333, 0.1667, 0.1654], ["Si", 1.0, 0.5, 0.2037], ["Si", 0.1667, 0.8333, 0.2037], ["Si", 0.0, 0.0, 0.2037], ["Si", 0.1667, 0.3333, 0.2037], ["Si", 0.3333, 0.6667, 0.2037], ["Si", 0.3333, 0.1667, 0.2037], ["Si", 0.5, 0.5, 0.2037], ["Si", 0.6667, 0.8333, 0.2037], ["Si", 0.5, 1.0, 0.2037], ["Si", 0.6667, 0.3333, 0.2037], ["Si", 0.8333, 0.6667, 0.2037], ["Si", 0.8333, 0.1667, 0.2037], ["C", 0.1667, 0.6667, 0.2165], ["C", 0.3333, 0.0, 0.2165], ["C", 0.1667, 0.1667, 0.2165], ["C", 0.3333, 0.5, 0.2165], ["C", 0.5, 0.8333, 0.2165], ["C", 0.5, 0.3333, 0.2165], ["C", 0.6667, 0.6667, 0.2165], ["C", 0.8333, 0.0, 0.2165], ["C", 0.6667, 0.1667, 0.2165], ["C", 0.8333, 0.5, 0.2165], ["C", 0.0, 0.8333, 0.2165], ["C", 0.0, 0.3333, 0.2165], ["H", 0.1667, 0.6667, 0.2381], ["H", 0.3333, 0.0, 0.2381], ["H", 0.1667, 0.1667, 0.2381], ["H", 0.3333, 0.5, 0.2381], ["H", 0.5, 0.8333, 0.2381], ["H", 0.5, 0.3333, 0.2381], ["H", 0.6667, 0.6667, 0.2381], ["H", 0.8333, 0.0, 0.2381], ["H", 0.6667, 0.1667, 0.2381], ["H", 0.8333, 0.5, 0.2381], ["H", 0.0, 0.8333, 0.2381], ["H", 0.0, 0.3333, 0.2381], ["P", 0.1563, 0.1605, 0.9548], ["P", 0.3404, 0.1995, 0.8686], ["O", 0.5364, 0.0219, 0.5854], ["O", 0.1725, 0.8973, 0.5877], ["P", 0.6587, 0.1631, 0.9546], ["O", 0.826, 0.6992, 0.5869], ["O", 0.3938, 0.071, 0.7816], ["O", 0.2852, 0.1005, 0.7932], ["Ba", 0.1332, 0.4519, 0.8558], ["P", 0.3491, 0.5029, 0.5988], ["P", 0.3454, 0.6098, 0.8029], ["O", 0.3844, 0.689, 0.8303], ["O", 0.0457, 0.4268, 0.6377], ["Ba", 0.3248, 0.8953, 0.738], ["Ba", 0.0126, 0.5018, 0.6973], ["O", 0.021, 0.0284, 0.9684], ["O", 0.7491, 0.4759, 0.7065], ["O", 0.1818, 0.6809, 0.9256], ["P", 0.4019, 0.6903, 0.691], ["O", 0.0701, 0.6969, 0.7346], ["O", 0.3676, 0.5135, 0.6283], ["O", 0.6493, 0.8089, 0.9665], ["O", 0.8835, 0.2135, 0.8703], ["O", 0.1581, 0.2172, 0.7362], ["Ba", 0.6806, 0.5867, 0.6626], ["O", 0.8162, 0.5302, 0.924], ["O", 0.6411, 0.1528, 0.9252], ["O", 0.042, 0.3682, 0.74], ["O", 0.973, 0.8116, 0.9235], ["O", 0.5213, 0.0274, 0.9679], ["O", 0.6629, 0.3008, 0.9674], ["O", 0.0119, 0.2367, 0.6965], ["Ba", 0.9809, 0.0001, 0.8791], ["O", 0.2084, 0.3677, 0.5875], ["O", 0.3198, 0.523, 0.6928], ["O", 0.3301, 0.7034, 0.7805], ["O", 0.5563, 0.1124, 0.6863], ["O", 0.5192, 0.5358, 0.9654], ["O", 0.0327, 0.5315, 0.9673], ["Ba", 0.5474, 0.3375, 0.7974], ["O", 0.5293, 0.7412, 0.6707], ["P", 0.4623, 0.1799, 0.6903], ["Ba", 0.2164, 0.2886, 0.6625], ["Ba", 0.2963, 0.9811, 0.9177], ["O", 0.1459, 0.0592, 0.624], ["O", 0.3374, 0.166, 0.5874], ["O", 0.4223, 0.2367, 0.8959], ["P", 0.2518, 0.0349, 0.608], ["O", 0.1597, 0.6941, 0.6249], ["O", 0.4665, 0.7561, 0.7188], ["O", 0.5975, 0.4951, 0.7438], ["P", 0.9378, 0.6405, 0.8397], ["O", 0.9415, 0.543, 0.8624], ["O", 0.2952, 0.7403, 0.6817], ["Ba", 0.9973, 0.5173, 0.7793], ["O", 0.7037, 0.6878, 0.9287], ["O", 0.7258, 0.3591, 0.7529], ["O", 0.4649, 0.674, 0.9284], ["Ba", 0.4315, 0.8333, 0.6323], ["O", 0.3009, 0.0667, 0.6937], ["Ba", 0.7498, 0.9921, 0.6904], ["P", 0.6722, 0.1582, 0.5996], ["O", 0.1989, 0.4657, 0.8044], ["O", 0.6607, 0.1216, 0.8406], ["O", 0.2312, 0.2529, 0.8656], ["O", 0.2478, 0.0274, 0.8686], ["O", 0.6691, 0.1343, 0.6287], ["O", 0.8055, 0.5463, 0.8206], ["P", 0.5747, 0.6746, 0.946], ["O", 0.683, 0.8308, 0.5862], ["O", 0.1737, 0.8062, 0.968], ["O", 0.6655, 0.2933, 0.5879], ["O", 0.2938, 0.1562, 0.967], ["O", 0.4617, 0.5688, 0.7947], ["P", 0.8483, 0.6738, 0.9339], ["O", 0.8162, 0.8331, 0.6286], ["O", 0.7958, 0.1624, 0.9667], ["O", 0.9533, 0.9714, 0.5859], ["Ba", 0.7019, 0.3323, 0.8802], ["O", 0.9174, 0.7636, 0.8515], ["P", 0.8224, 0.8349, 0.599], ["O", 0.848, 0.676, 0.9666], ["Ba", 0.09, 0.8565, 0.6643], ["O", 0.08, 0.6981, 0.8233], ["O", 0.9884, 0.5034, 0.5919], ["O", 0.9163, 0.266, 0.8203], ["Ba", 0.3487, 0.9308, 0.8259], ["O", 0.3025, 0.6645, 0.9689], ["Ba", 0.3526, 0.4943, 0.745], ["P", 0.025, 0.5443, 0.6252], ["O", 0.8853, 0.0896, 0.7375], ["O", 0.478, 0.3012, 0.6715], ["Ba", 0.0411, 0.1148, 0.7904], ["O", 0.1659, 0.3016, 0.967], ["O", 0.3536, 0.0177, 0.626], ["O", 0.5079, 0.256, 0.7209], ["O", 0.865, 0.8234, 0.6867], ["Ba", 0.7107, 0.754, 0.8182], ["P", 0.6526, 0.3997, 0.7309], ["P", 0.0234, 0.2246, 0.7279], ["O", 0.3484, 0.6408, 0.5868], ["Ba", 0.8704, 0.7678, 0.7375], ["O", 0.902, 0.5575, 0.6386], ["P", 0.818, 0.1533, 0.8415], ["P", 0.1709, 0.6663, 0.9549], ["O", 0.1508, 0.1473, 0.9254], ["O", 0.4551, 0.2513, 0.8461], ["O", 0.8744, 0.8672, 0.7825], ["O", 0.809, 0.1638, 0.5859], ["O", 0.8315, 0.0152, 0.8376], ["O", 0.4831, 0.5028, 0.5855]]}, "structure_after_r2scan": {"lattice_angstrom": [[9.228, 5.328, 0.0], [-9.228, 5.328, 0.0], [0.0, 0.0, 49.441]], "sites_fractional": [["Si", 0.0004, 0.5045, 0.5583], ["Si", 0.1691, 0.8436, 0.5553], ["Si", 0.9928, 0.9966, 0.5531], ["Si", 0.1696, 0.3365, 0.5537], ["Si", 0.3339, 0.6635, 0.554], ["Si", 0.3329, 0.1659, 0.5542], ["Si", 0.4986, 0.5, 0.5522], ["Si", 0.6672, 0.8336, 0.5526], ["Si", 0.5054, 0.0039, 0.5524], ["Si", 0.6666, 0.3296, 0.554], ["Si", 0.8322, 0.6696, 0.5536], ["Si", 0.8326, 0.1687, 0.5525], ["C", 0.1678, 0.6711, 0.5446], ["C", 0.3368, 0.0026, 0.5415], ["C", 0.1641, 0.1654, 0.5428], ["C", 0.333, 0.5001, 0.5398], ["C", 0.4994, 0.8325, 0.5423], ["C", 0.5004, 0.3329, 0.5425], ["C", 0.6657, 0.6664, 0.5408], ["C", 0.8315, 0.0019, 0.5406], ["C", 0.6683, 0.1687, 0.5394], ["C", 0.8333, 0.5012, 0.5437], ["C", 0.0001, 0.8338, 0.5412], ["C", 0.0021, 0.338, 0.5432], ["Si", 0.1663, 0.6671, 0.5044], ["Si", 0.3337, 0.0004, 0.5032], ["Si", 0.1658, 0.1659, 0.5036], ["Si", 0.333, 0.5, 0.5024], ["Si", 0.4997, 0.8326, 0.5032], ["Si", 0.4999, 0.3325, 0.5034], ["Si", 0.6663, 0.6664, 0.5028], ["Si", 0.8328, 0.0002, 0.5027], ["Si", 0.6668, 0.1671, 0.5022], ["Si", 0.8336, 0.5, 0.504], ["Si", 0.0001, 0.8332, 0.5031], ["Si", 0.0004, 0.3348, 0.5039], ["C", 0.1667, 0.5, 0.4907], ["C", 0.3333, 0.8333, 0.4907], ["C", 0.1667, 1.0, 0.4907], ["C", 0.3333, 0.3333, 0.4907], ["C", 0.5, 0.6667, 0.4907], ["C", 0.5, 0.1667, 0.4907], ["C", 0.6667, 0.5, 0.4907], ["C", 0.8333, 0.8333, 0.4907], ["C", 0.6667, 1.0, 0.4907], ["C", 0.8333, 0.3333, 0.4907], ["C", 0.0, 0.6667, 0.4907], ["C", 0.0, 0.1667, 0.4907], ["Si", 0.1667, 0.5, 0.4524], ["Si", 0.3333, 0.8333, 0.4524], ["Si", 0.1667, 1.0, 0.4524], ["Si", 0.3333, 0.3333, 0.4524], ["Si", 0.5, 0.6667, 0.4524], ["Si", 0.5, 0.1667, 0.4524], ["Si", 0.6667, 0.5, 0.4524], ["Si", 0.8333, 0.8333, 0.4524], ["Si", 0.6667, 1.0, 0.4524], ["Si", 0.8333, 0.3333, 0.4524], ["Si", 0.0, 0.6667, 0.4524], ["Si", 0.0, 0.1667, 0.4524], ["C", 0.1667, 0.6667, 0.4397], ["C", 0.3333, 0.0, 0.4397], ["C", 0.1667, 0.1667, 0.4397], ["C", 0.3333, 0.5, 0.4397], ["C", 0.5, 0.8333, 0.4397], ["C", 0.5, 0.3333, 0.4397], ["C", 0.6667, 0.6667, 0.4397], ["C", 0.8333, 0.0, 0.4397], ["C", 0.6667, 0.1667, 0.4397], ["C", 0.8333, 0.5, 0.4397], ["C", 0.0, 0.8333, 0.4397], ["C", 0.0, 0.3333, 0.4397], ["Si", 0.1667, 0.6667, 0.4015], ["Si", 0.3333, 0.0, 0.4015], ["Si", 0.1667, 0.1667, 0.4015], ["Si", 0.3333, 0.5, 0.4015], ["Si", 0.5, 0.8333, 0.4015], ["Si", 0.5, 0.3333, 0.4015], ["Si", 0.6667, 0.6667, 0.4015], ["Si", 0.8333, 0.0, 0.4015], ["Si", 0.6667, 0.1667, 0.4015], ["Si", 0.8333, 0.5, 0.4015], ["Si", 0.0, 0.8333, 0.4015], ["Si", 0.0, 0.3333, 0.4015], ["C", 1.0, 0.5, 0.3889], ["C", 0.1667, 0.8333, 0.3889], ["C", 0.0, 0.0, 0.3889], ["C", 0.1667, 0.3333, 0.3889], ["C", 0.3333, 0.6667, 0.3889], ["C", 0.3333, 0.1667, 0.3889], ["C", 0.5, 0.5, 0.3889], ["C", 0.6667, 0.8333, 0.3889], ["C", 0.5, 1.0, 0.3889], ["C", 0.6667, 0.3333, 0.3889], ["C", 0.8333, 0.6667, 0.3889], ["C", 0.8333, 0.1667, 0.3889], ["Si", 1.0, 0.5, 0.3506], ["Si", 0.1667, 0.8333, 0.3506], ["Si", 0.0, 0.0, 0.3506], ["Si", 0.1667, 0.3333, 0.3506], ["Si", 0.3333, 0.6667, 0.3506], ["Si", 0.3333, 0.1667, 0.3506], ["Si", 0.5, 0.5, 0.3506], ["Si", 0.6667, 0.8333, 0.3506], ["Si", 0.5, 1.0, 0.3506], ["Si", 0.6667, 0.3333, 0.3506], ["Si", 0.8333, 0.6667, 0.3506], ["Si", 0.8333, 0.1667, 0.3506], ["C", 0.1667, 0.6667, 0.3378], ["C", 0.3333, 0.0, 0.3378], ["C", 0.1667, 0.1667, 0.3378], ["C", 0.3333, 0.5, 0.3378], ["C", 0.5, 0.8333, 0.3378], ["C", 0.5, 0.3333, 0.3378], ["C", 0.6667, 0.6667, 0.3378], ["C", 0.8333, 0.0, 0.3378], ["C", 0.6667, 0.1667, 0.3378], ["C", 0.8333, 0.5, 0.3378], ["C", 0.0, 0.8333, 0.3378], ["C", 0.0, 0.3333, 0.3378], ["H", 0.1667, 0.6667, 0.3162], ["H", 0.3333, 0.0, 0.3162], ["H", 0.1667, 0.1667, 0.3162], ["H", 0.3333, 0.5, 0.3162], ["H", 0.5, 0.8333, 0.3162], ["H", 0.5, 0.3333, 0.3162], ["H", 0.6667, 0.6667, 0.3162], ["H", 0.8333, 0.0, 0.3162], ["H", 0.6667, 0.1667, 0.3162], ["H", 0.8333, 0.5, 0.3162], ["H", 0.0, 0.8333, 0.3162], ["H", 0.0, 0.3333, 0.3162], ["Si", 0.0024, 0.5019, 0.0009], ["Si", 0.1666, 0.829, 0.0016], ["Si", 0.0005, 0.0009, 0.0016], ["Si", 0.1663, 0.3287, 0.0007], ["Si", 0.3282, 0.6647, 0.0022], ["Si", 0.3279, 0.1646, 0.0009], ["Si", 0.5033, 0.506, 0.999], ["Si", 0.6638, 0.8279, 1.0], ["Si", 0.5014, 0.001, 0.0017], ["Si", 0.6656, 0.3291, 0.0007], ["Si", 0.835, 0.6663, 0.9993], ["Si", 0.8278, 0.1644, 0.0007], ["C", 0.1647, 0.6651, 0.015], ["C", 0.3329, 0.9997, 0.0121], ["C", 0.1656, 0.1658, 0.0144], ["C", 0.3331, 0.4985, 0.0118], ["C", 0.4989, 0.832, 0.0122], ["C", 0.4988, 0.3343, 0.0105], ["C", 0.6691, 0.6662, 0.0127], ["C", 0.8305, 0.9979, 0.0115], ["C", 0.6658, 0.1659, 0.0144], ["C", 0.8328, 0.4983, 0.0116], ["C", 0.0007, 0.8331, 0.0121], ["C", 0.9991, 0.3316, 0.0112], ["Si", 0.166, 0.6662, 0.0521], ["Si", 0.3329, 0.9998, 0.0511], ["Si", 0.1666, 0.1666, 0.0518], ["Si", 0.333, 0.4993, 0.0508], ["Si", 0.4997, 0.8328, 0.051], ["Si", 0.4996, 0.3335, 0.0504], ["Si", 0.6671, 0.6664, 0.0509], ["Si", 0.8321, 0.9992, 0.0508], ["Si", 0.6666, 0.1665, 0.0518], ["Si", 0.8329, 0.4994, 0.0507], ["Si", 0.9998, 0.8328, 0.0509], ["Si", 0.9996, 0.3327, 0.0507], ["C", 0.1667, 0.5, 0.0635], ["C", 0.3333, 0.8333, 0.0635], ["C", 0.1667, 1.0, 0.0635], ["C", 0.3333, 0.3333, 0.0635], ["C", 0.5, 0.6667, 0.0635], ["C", 0.5, 0.1667, 0.0635], ["C", 0.6667, 0.5, 0.0635], ["C", 0.8333, 0.8333, 0.0635], ["C", 0.6667, 1.0, 0.0635], ["C", 0.8333, 0.3333, 0.0635], ["C", 0.0, 0.6667, 0.0635], ["C", 0.0, 0.1667, 0.0635], ["Si", 0.1667, 0.5, 0.1019], ["Si", 0.3333, 0.8333, 0.1019], ["Si", 0.1667, 1.0, 0.1019], ["Si", 0.3333, 0.3333, 0.1019], ["Si", 0.5, 0.6667, 0.1019], ["Si", 0.5, 0.1667, 0.1019], ["Si", 0.6667, 0.5, 0.1019], ["Si", 0.8333, 0.8333, 0.1019], ["Si", 0.6667, 1.0, 0.1019], ["Si", 0.8333, 0.3333, 0.1019], ["Si", 0.0, 0.6667, 0.1019], ["Si", 0.0, 0.1667, 0.1019], ["C", 0.1667, 0.6667, 0.1146], ["C", 0.3333, 0.0, 0.1146], ["C", 0.1667, 0.1667, 0.1146], ["C", 0.3333, 0.5, 0.1146], ["C", 0.5, 0.8333, 0.1146], ["C", 0.5, 0.3333, 0.1146], ["C", 0.6667, 0.6667, 0.1146], ["C", 0.8333, 0.0, 0.1146], ["C", 0.6667, 0.1667, 0.1146], ["C", 0.8333, 0.5, 0.1146], ["C", 0.0, 0.8333, 0.1146], ["C", 0.0, 0.3333, 0.1146], ["Si", 0.1667, 0.6667, 0.1528], ["Si", 0.3333, 0.0, 0.1528], ["Si", 0.1667, 0.1667, 0.1528], ["Si", 0.3333, 0.5, 0.1528], ["Si", 0.5, 0.8333, 0.1528], ["Si", 0.5, 0.3333, 0.1528], ["Si", 0.6667, 0.6667, 0.1528], ["Si", 0.8333, 0.0, 0.1528], ["Si", 0.6667, 0.1667, 0.1528], ["Si", 0.8333, 0.5, 0.1528], ["Si", 0.0, 0.8333, 0.1528], ["Si", 0.0, 0.3333, 0.1528], ["C", 1.0, 0.5, 0.1654], ["C", 0.1667, 0.8333, 0.1654], ["C", 0.0, 0.0, 0.1654], ["C", 0.1667, 0.3333, 0.1654], ["C", 0.3333, 0.6667, 0.1654], ["C", 0.3333, 0.1667, 0.1654], ["C", 0.5, 0.5, 0.1654], ["C", 0.6667, 0.8333, 0.1654], ["C", 0.5, 1.0, 0.1654], ["C", 0.6667, 0.3333, 0.1654], ["C", 0.8333, 0.6667, 0.1654], ["C", 0.8333, 0.1667, 0.1654], ["Si", 1.0, 0.5, 0.2037], ["Si", 0.1667, 0.8333, 0.2037], ["Si", 0.0, 0.0, 0.2037], ["Si", 0.1667, 0.3333, 0.2037], ["Si", 0.3333, 0.6667, 0.2037], ["Si", 0.3333, 0.1667, 0.2037], ["Si", 0.5, 0.5, 0.2037], ["Si", 0.6667, 0.8333, 0.2037], ["Si", 0.5, 1.0, 0.2037], ["Si", 0.6667, 0.3333, 0.2037], ["Si", 0.8333, 0.6667, 0.2037], ["Si", 0.8333, 0.1667, 0.2037], ["C", 0.1667, 0.6667, 0.2165], ["C", 0.3333, 0.0, 0.2165], ["C", 0.1667, 0.1667, 0.2165], ["C", 0.3333, 0.5, 0.2165], ["C", 0.5, 0.8333, 0.2165], ["C", 0.5, 0.3333, 0.2165], ["C", 0.6667, 0.6667, 0.2165], ["C", 0.8333, 0.0, 0.2165], ["C", 0.6667, 0.1667, 0.2165], ["C", 0.8333, 0.5, 0.2165], ["C", 0.0, 0.8333, 0.2165], ["C", 0.0, 0.3333, 0.2165], ["H", 0.1667, 0.6667, 0.2381], ["H", 0.3333, 0.0, 0.2381], ["H", 0.1667, 0.1667, 0.2381], ["H", 0.3333, 0.5, 0.2381], ["H", 0.5, 0.8333, 0.2381], ["H", 0.5, 0.3333, 0.2381], ["H", 0.6667, 0.6667, 0.2381], ["H", 0.8333, 0.0, 0.2381], ["H", 0.6667, 0.1667, 0.2381], ["H", 0.8333, 0.5, 0.2381], ["H", 0.0, 0.8333, 0.2381], ["H", 0.0, 0.3333, 0.2381], ["P", 0.1568, 0.158, 0.9546], ["P", 0.3466, 0.1779, 0.867], ["O", 0.5388, 0.023, 0.5856], ["O", 0.1715, 0.8877, 0.5876], ["P", 0.6597, 0.1609, 0.9546], ["O", 0.8251, 0.6968, 0.587], ["O", 0.4008, 0.0373, 0.7801], ["O", 0.2925, 0.0721, 0.7915], ["Ba", 0.1425, 0.4276, 0.8538], ["P", 0.3428, 0.4948, 0.5996], ["P", 0.359, 0.5847, 0.8019], ["O", 0.3941, 0.6592, 0.8297], ["O", 0.0383, 0.4181, 0.6361], ["Ba", 0.3285, 0.859, 0.7384], ["Ba", 0.0233, 0.4688, 0.6962], ["O", 0.0208, 0.0265, 0.9681], ["O", 0.7587, 0.4333, 0.7048], ["O", 0.1799, 0.6764, 0.9257], ["P", 0.4056, 0.6612, 0.6907], ["O", 0.0755, 0.6542, 0.7347], ["O", 0.3553, 0.4926, 0.629], ["O", 0.6516, 0.8078, 0.9665], ["O", 0.8891, 0.1892, 0.8679], ["O", 0.1925, 0.2026, 0.7231], ["Ba", 0.6819, 0.5533, 0.6627], ["O", 0.8134, 0.5245, 0.9238], ["O", 0.6453, 0.1495, 0.9252], ["O", 0.0613, 0.3274, 0.7399], ["O", 0.9707, 0.8056, 0.9236], ["O", 0.5212, 0.0255, 0.9678], ["O", 0.662, 0.2977, 0.9672], ["O", 0.996, 0.1999, 0.6947], ["Ba", 0.988, 0.9806, 0.8775], ["O", 0.2032, 0.3632, 0.5871], ["O", 0.3201, 0.4945, 0.6926], ["O", 0.3407, 0.6795, 0.7802], ["O", 0.5481, 0.0521, 0.6806], ["O", 0.5171, 0.5354, 0.9654], ["O", 0.0313, 0.5285, 0.9673], ["Ba", 0.5543, 0.2994, 0.7957], ["O", 0.5309, 0.7105, 0.6701], ["P", 0.4714, 0.1345, 0.6881], ["Ba", 0.2337, 0.2508, 0.6674], ["Ba", 0.3041, 0.9751, 0.9179], ["O", 0.1404, 0.0389, 0.6251], ["O", 0.3274, 0.1572, 0.5876], ["O", 0.4272, 0.2234, 0.8944], ["P", 0.2488, 0.0239, 0.6082], ["O", 0.1691, 0.6888, 0.6255], ["O", 0.4752, 0.7253, 0.7185], ["O", 0.5895, 0.4371, 0.7399], ["P", 0.9479, 0.6129, 0.8404], ["O", 0.9596, 0.5256, 0.8642], ["O", 0.301, 0.7151, 0.6825], ["Ba", 0.0061, 0.4763, 0.7789], ["O", 0.7018, 0.6824, 0.9287], ["O", 0.7391, 0.326, 0.7518], ["O", 0.469, 0.6779, 0.9281], ["Ba", 0.4481, 0.8437, 0.6366], ["O", 0.3082, 0.0318, 0.6922], ["Ba", 0.7507, 0.9425, 0.6947], ["P", 0.6733, 0.1621, 0.5995], ["O", 0.2153, 0.4373, 0.8025], ["O", 0.6683, 0.1, 0.8379], ["O", 0.2354, 0.2276, 0.8625], ["O", 0.2563, 0.0062, 0.8682], ["O", 0.6727, 0.1464, 0.6286], ["O", 0.8064, 0.5116, 0.824], ["P", 0.5752, 0.6742, 0.946], ["O", 0.6835, 0.8294, 0.5865], ["O", 0.1732, 0.8036, 0.968], ["O", 0.6641, 0.2951, 0.5874], ["O", 0.2934, 0.1531, 0.967], ["O", 0.4787, 0.5495, 0.7932], ["P", 0.8456, 0.6675, 0.9338], ["O", 0.813, 0.8271, 0.629], ["O", 0.7961, 0.16, 0.9669], ["O", 0.9527, 0.9679, 0.5862], ["Ba", 0.7104, 0.3148, 0.8777], ["O", 0.9373, 0.7444, 0.8506], ["P", 0.8216, 0.8317, 0.5995], ["O", 0.8448, 0.6706, 0.9665], ["Ba", 0.087, 0.8285, 0.6648], ["O", 0.0822, 0.6583, 0.8222], ["O", 0.9937, 0.5085, 0.5909], ["O", 0.9245, 0.2431, 0.818], ["Ba", 0.3472, 0.8999, 0.8243], ["O", 0.3009, 0.6606, 0.9689], ["Ba", 0.3616, 0.4643, 0.7447], ["P", 0.0296, 0.5429, 0.6245], ["O", 0.9282, 0.0513, 0.7374], ["O", 0.4945, 0.2651, 0.6714], ["Ba", 0.0409, 0.0749, 0.7896], ["O", 0.1653, 0.2987, 0.9668], ["O", 0.3578, 0.0135, 0.625], ["O", 0.5321, 0.1977, 0.7187], ["O", 0.8604, 0.778, 0.6885], ["Ba", 0.7161, 0.7213, 0.8199], ["P", 0.6613, 0.3534, 0.7288], ["P", 0.044, 0.1929, 0.7244], ["O", 0.347, 0.636, 0.5876], ["Ba", 0.873, 0.7154, 0.7392], ["O", 0.9077, 0.5621, 0.6367], ["P", 0.8248, 0.1302, 0.8392], ["P", 0.1697, 0.6632, 0.955], ["O", 0.1532, 0.1452, 0.9252], ["O", 0.462, 0.226, 0.8448], ["O", 0.8797, 0.8244, 0.7833], ["O", 0.8096, 0.1669, 0.5858], ["O", 0.8383, 0.9919, 0.835], ["O", 0.4778, 0.4965, 0.5858]]}, "definitions": "The barrier for holes is the channel's valence edge less the insulator's, and that for electrons is the insulator's conduction edge less the channel's. By our own rule, the glass's valence edge passes over one filled level for every 20 anions, which in oxides usually puts it 0.2 to 0.7 eV under the highest, and with nitrogen can put it further. Its conduction edge passes over up to as many empty levels that are spread over fewer than ten atoms.", "run_times": ["r²SCAN and HSE06 on the channel's crystal (8 atoms): 8 s on 16 vCPUs (Intel Xeon).", "melt, quench and vibrations of the glass with PET-MAD, 6 runs (99 atoms): 2,011 to 3,198 s each on 4 vCPUs (AMD EPYC).", "r²SCAN relaxation of the glass in the DFT code, 6 runs (99 atoms): 375 to 637 s each on 16 vCPUs (AMD EPYC, Intel Xeon).", "levels of the glass in the DFT code, once with HSE06 and twice with dielectric-dependent PBE0, 6 runs (99 atoms): 224 to 666 s each on 16 vCPUs (AMD EPYC, Intel Xeon).", "melt and quench of the insulator on the channel with PET-MAD, 10 runs (279 atoms): 1,314 to 1,644 s each on 16 vCPUs (AMD EPYC).", "r²SCAN relaxation of the stack in the DFT code, 10 runs (375 atoms): 294 to 731 s each on 16 vCPUs (Intel Xeon)."]}